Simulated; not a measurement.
{"formula": "La4Bi2S9", "space_group": "Pnma", "property": "point defect", "of": {"defect": "N on S's site", "site": ["S", "4c", 0.4396, 0.25, 0.2115]}, "method": {"name": "r²SCAN+rVV10 supercell at one k-point, searched from several starting structures in PBEsol, corrected for its size, and set against HSE06's band edges", "program": "VASP 6.6.1, with our DFT code for the band edges and the permittivity, and pydefect 0.10.1 for the correction", "known_error": "Twenty-four acceptors' levels were 0.26 eV from measured ones on average, and mostly too deep; formation energies were 0.5 eV off for Schottky and Frenkel pairs, nearly all in halides, and a like calculation of neutral oxygen vacancies was 0.8 eV off."}, "notes": ["N₂ is taken as no richer than at 1000 K and 1 bar, and all else is at 0 K.", "Only the nearest neighbours are listed, so longer bonds may be left out."], "caution": "Some of these results are doubtful; see the notes after them.", "structure": {"cell": {"a": 28.467, "b": 4.025, "c": 12.907}, "sites": [["La", "4c", 0.0509, 0.25, 0.2444], ["La", "4c", 0.1866, 0.25, 0.1124], ["La", "4c", 0.3075, 0.25, 0.9319], ["La", "4c", 0.3206, 0.25, 0.2674], ["Bi", "4c", 0.0606, 0.25, 0.5742], ["Bi", "4c", 0.4344, 0.25, 0.4445], ["S", "4c", 0.1341, 0.25, 0.9013], ["S", "4c", 0.1453, 0.25, 0.322], ["S", "4c", 0.1574, 0.25, 0.598], ["S", "4c", 0.2558, 0.25, 0.7358], ["S", "4c", 0.2687, 0.25, 0.469], ["S", "4c", 0.3881, 0.25, 0.6286], ["S", "4c", 0.4396, 0.25, 0.2115], ["S", "4c", 0.4602, 0.25, 0.9049], ["S", "4c", 0.4987, 0.25, 0.6119]], "relaxed_in": "r²SCAN+rVV10", "starting_structure": "a calculated one from the Materials Project"}, "values": {"host_band_gap_eV": 1.71, "stable_charges": [1, -1], "transition_levels": [{"charges": "+1/-1", "above_valence_band_eV": 0.58, "below_conduction_band_eV": 1.12}], "formation_energy_with_fermi_level_at_valence_band_top_eV": {"+1": 2.72, "-1": 3.88}, "formation_energy_with_fermi_level_in_mid_gap_eV": 3.03, "growth_for_these_energies": {"favours_the_defect": "most", "chemical_potentials_from_elements_at_0_K_eV": {"N": -1.03, "S": -0.79}, "in_equilibrium_with": ["the phases into which the crystal would decompose, in its place", "elemental Bi", "N₂ gas at 1000 K and 1 bar", "solid La₂S₃ from the Materials Project", "solid LaBiS₃ (structure by analogy)"]}}, "ground_state": {"method": "r²SCAN+rVV10", "program": "our DFT code", "energy_above_hull_meV_per_atom": 13, "magnetic_order": "none"}, "notes_on_the_results": {"notes": ["Charges from +1 to −1 were calculated, in a supercell of 180 atoms whose images lie 12.1 Å apart. There, at one mean-value k-point, away from Γ, VASP relaxed twelve defect structures with PBEsol, and then, with r²SCAN+rVV10, the best at each charge that the defect held. A relaxation stops, often at its first step in the second functional, once it is predicted to gain under 4 meV more in the first or 8 meV in the second, and that gain is counted. One that runs out of steps may have up to 50 meV left. The size correction (after Kumagai and Oba) uses a static permittivity of 23 to 30 by axis. Of three sites it is on the one that is lowest at a charge of −1, by 0.06 and 0.46 eV in PBEsol. Its other charges were started only there, and on another site its levels may differ. Of the nine sites that S has, only three were calculated.", "Aligned by the mean electrostatic potential, HSE06's valence-band top lies 0.32 eV below r²SCAN+rVV10's, and its conduction-band bottom 0.12 eV above r²SCAN+rVV10's, whose gap is 1.27 eV with the supercell's settings. These values leave out spin–orbit coupling, which narrows the ground state's gap by 0.03 eV. Unless it is said below, a deep level stays put while those edges move, so its depth changes by that edge's shift.", "The level (+1/−1) takes more than one electron at once (negative U), and there the charge 0 lies 0.50 eV higher with its hole self-trapped (and its self-interaction taken out).", "At a charge of −1, it has 3 Bi at 2.30 to 2.38 Å and 1 La at 2.82 Å, where S had 3 Bi at 2.68 to 3.01 Å and 2 La at 3.22 to 3.46 Å (of which 1 La is now 4.01 Å away), and lies 0.4 Å off the site. At a charge of +1, it has 1 S at 1.74 Å, 2 Bi at 2.28 to 2.59 Å and 1 La at 2.65 Å, where S had 3 Bi at 2.68 to 3.01 Å and 2 La at 3.22 to 3.46 Å (of which 1 La is now 4.35 Å away and 1 Bi is now 3.97 Å away), and lies 1.2 Å off the site.", "These energies put the crystal 13 meV per atom above its competing phases of other formulas, which is within the functional's error, so it is taken as level with them, which narrows the chemical potentials' range or fixes them.", "Much of the conduction-band bottom lies on La, whose 4f levels r²SCAN+rVV10 misplaces, so the defect's levels are less sure than usual. Not every starting structure settled in the search for a distortion that traps a hole at a charge of −1, so a lower state at a charge of 0 may have been missed.", "These further numbers aren't settled. The distortion that traps the hole costs 0.39 eV, so that its light would peak at 1.24 eV.", "With the Fermi level at the valence-band top, the formation energy is 3.81 eV at a charge of 0. By these runs that charge is never stable.", "The remaining notes are on the crystal's structure and ground state.", "Spin–orbit coupling narrows the gap in r²SCAN+rVV10 little, if at all. In our tests on such compounds of Pb, Bi or Po, that gap was typically 20 to 30% narrower than HSE06's, which may itself be too wide."]}, "run_times": {"this_property": ["Our DFT code, r²SCAN single point, 2 runs (60 atoms): 23 s (10 k-points) and 47 s (28 k-points) on 16 vCPUs (AMD EPYC).", "Our DFT code, r²SCAN single point with band energies, 2 runs (60 atoms, 10 k-points): 35 s (bands at 9 k-points) and 99 s (bands at 40 k-points) on 16 vCPUs (AMD EPYC).", "Our DFT code, HSE06 single point (60 atoms, 6 k-points): 12 min on 32 vCPUs (AMD EPYC).", "Our DFT code, r²SCAN single point with band energies (60 atoms, 21 k-points, bands at 4 k-points): 21 s on 16 vCPUs (AMD EPYC).", "Our DFT code, r²SCAN DFPT Γ-point phonons, permittivity and Born charges with their ground state (60 atoms, 16 k-points, further k-points of its own for the field's response): 15 min on 16 vCPUs (AMD EPYC).", "pydefect, finite-size charge corrections, 22 runs: 2 to 22 s each on 4 vCPUs, summing to 2.2 min.", "Its runs, timed or not, include those on the perfect crystal, and any on an element, but not those behind its hull of competing phases."]}}